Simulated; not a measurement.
{"formula": "Ge3O4", "space_group": "P4_2/mbc", "property": "spin–orbit splittings at the band edges", "method": {"name": "r²SCAN with spin–orbit coupling", "program": "dft", "known_error": "In our tests on 11 semiconductors with no atom heavier than tellurium, r²SCAN's split-off energies were typically 5% under the measured ones (in Carrier and Wei, arXiv:cond-mat/0403409), while its gaps are usually too narrow, and its spin splittings have had only one test against measurement (Sakano et al., arXiv:1205.3005)."}, "notes": ["The bands, and so the gap, were made self-consistent with spin–orbit coupling, with no atom moved.", "The crystal has an inversion, which with time reversal keeps every level twofold, so no band's spins are split.", "The remaining notes are on the crystal's structure and ground state.", "The gap in r²SCAN is typically 20 to 30% too narrow, by our tests."], "caution": "The crystal's structure or ground state is in some doubt; see the notes after the results.", "values": {"r²SCAN_gap_without_the_coupling_eV": 2.52, "r²SCAN_gap_with_the_coupling_eV": 2.52, "valence_top_at": "M", "conduction_bottom_at": "Γ", "valence_spin_splitting_meV": 0, "valence_spin_splitting_coefficient_α_eV_Å": 0, "conduction_spin_splitting_meV": 0, "conduction_spin_splitting_coefficient_α_eV_Å": 0}, "structure": {"cell": {"a": 8.042, "c": 5.641}, "sites": [["Ge", "4d", 0, 0.5, 0.25], ["Ge", "8h", 0.1479, 0.1674, 0], ["O", "8g", 0.3318, 0.8318, 0.25], ["O", "8h", 0.1023, 0.6203, 0]], "relaxed_in": "r²SCAN", "starting_structure": "a guess, made by putting other elements into another crystal's structure, and relaxing or resizing it with learned potentials"}, "ground_state": {"method": "r²SCAN", "program": "dft", "energy_above_hull_meV_per_atom": 100, "magnetic_order": "none"}, "notes_on_the_results": {"notes": ["Without the coupling, neither edge is a threefold level that lies clear of the other bands, so no split-off energy is given.", "The remaining notes are on the crystal's structure and ground state.", "Learned potentials relaxed some other structures of this formula and put them higher, and DFT didn't calculate them, so one may still be lower."]}, "run_times": {"this_property": ["r²SCAN+SOC single point with band energies (28 atoms, 24 k-points, with a search for the band edges over many further k-points): 16 s on 16 vCPUs (AMD EPYC)."]}}